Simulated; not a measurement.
{"formula": "Fr3Ir2O6", "space_group": "R-3", "property": "magnetocrystalline anisotropy and orbital moments", "method": {"name": "r²SCAN with spin–orbit coupling, by second variation with a local stand-in for r²SCAN's exchange–correlation kernel in the spins' response", "program": "dft", "known_error": "Our tests hardly cover such a crystal, and so don't give its error."}, "notes": ["Orbital moments are means over a site's atoms, within atomic spheres, in second variation, and positive where parallel to the atom's spin.", "With 4d and 5d ions we have set three insulators against measurements, whose sizes are uncertain by a factor of two or three. For SrRu₂O₆ and NaOsO₃ r²SCAN gave the measured easy axis, but a smaller size, by up to about five times, or fifteen with canting left out. For (NH₄)₂ReF₆, with rubidium standing in for its ammonium, it gave about twice the size that a powder's susceptibility suggests, and the other sign.", "The finest k-mesh has 432 points, with 246 empty bands and a smearing of 0.05 eV.", "The anisotropy is for 0 K, and includes the dipolar energy. We haven't tested the orbital moments against measurements.", "The remaining notes are on the crystal's structure and ground state.", "Nearly all the compounds of Fr from which the hull is built are copies of like elements' compounds, so a missing competing phase is likelier than usual.", "With spin–orbit coupling a gap in r²SCAN is usually too narrow, so it needn't be nearer the real one than the gap without.", "The magnetic orders were compared without spin–orbit coupling, which is strong on Ir, and can change which is lowest.", "r²SCAN can choose the wrong magnetic order, or give one to a crystal that really has none."], "caution": "Some of these results are doubtful; see the notes after them.", "values": {"anisotropy_constant_MJ_per_m3": -58.3, "anisotropy_energy_meV_per_magnetic_atom": -42, "easy_plane_at_right_angles_to": "c", "direction_is_clear_of_the_known_error": null, "orbital_moments_μB": {"spins along c": {"Ir1": 0.066, "Ir2": 0.01, "Ir3": 0.039, "O1": 0.009, "O2": 0.008}, "spins along a": {"Ir1": -0.057, "Ir2": -0.06, "Ir3": -0.05, "O1": 0.005, "O2": 0.005}}}, "structure": {"cell": {"a": 12.14, "c": 10.812}, "sites": [["Fr", "18f", 0.0292, 0.4026, 0.3285], ["Ir", "3a", 0, 0, 0], ["Ir", "3b", 0, 0, 0.5], ["Ir", "6c", 0, 0, 0.2501], ["O", "18f", 0.0194, 0.1314, 0.3768], ["O", "18f", 0.0271, 0.1331, 0.8747]], "relaxed_in": "r²SCAN", "starting_structure": "a guess, made by putting other elements into another crystal's structure, with its cell estimated from like compounds, by learned potentials and a fit to DFT's volumes"}, "ground_state": {"method": "r²SCAN", "program": "dft", "energy_above_hull_meV_per_atom": 4, "magnetic_order": "ferrimagnetic"}, "notes_on_the_results": {"notes": ["Its anisotropy is larger than any that has been measured without f electrons, so it is probably much too high.", "In the calculated order, spins are opposed in half of the Ir2–Ir3 pairs at 2.70 Å and in half of the Ir1–Ir3 pairs at 2.70 Å. An element's sites are numbered as they come in the structure. The real crystal's pattern can be another.", "These values may be far off, even in sign, since it is an insulator whose Ir has 3 of one spin's d orbitals, and 2 of the other's, over 80% full.", "Spin–orbit coupling is added to the collinear state by second variation. In r²SCAN the spin moments within atomic spheres are Ir1 0.65; Ir2 −0.65; Ir3 ±0.52; O1 −0.03 and −0.18; O2 0.17 and 0.02 μB. Without spin–orbit coupling, and on a rough k-mesh, the gap is about 0.4 eV.", "The spins come out lying in the plane at right angles to c. Along c they cost 41.87 meV per magnetic atom more, so K = −58.33 MJ/m³, to within about 1.36 from the k-points and their smearing.", "In meV per magnetic atom, the energy along a less that along c is made of −41.87 from spin–orbit coupling in second variation and +0.00 from the dipolar fields of every atom's moment, an anion's too (without a sample's shape). Half the change in each element's spin–orbit energy is Fr +1.54, Ir −24.96, O +0.23. That splits what two elements cause together equally between them, and would add up to the first part if second order were exact. Here the shares add up to −23.19, which is far from it, so they are at best a rough guide to which element causes the anisotropy.", "The DFT code's own check of how the spins respond is poor here, so second variation may be far off a self-consistent result.", "The remaining notes are on the crystal's structure and ground state.", "Its opposed Ir moments are equal, as in an antiferromagnet, and it counts as ferrimagnetic only because no symmetry relates their sites.", "In its magnetic order, a distortion shifts atoms by up to 0.03 Å, which is averaged out in the structure that is given.", "Without a U, the gap in r²SCAN of a compound with moments on an open d shell can be several times too narrow.", "Spin–orbit coupling takes the ground state's largest spin moment from 0.65 to 0.42 μB."]}, "run_times": {"this_property": ["r²SCAN single point with force-theorem magnetic anisotropy, 2 runs (22 atoms, 54 k-points, spin-polarised): 88 s and 9.4 min (432-point k-mesh for the non-self-consistent bands) on 16 vCPUs (AMD EPYC).", "pymatgen, Ewald sums of magnetic dipoles: 1 s on 4 vCPUs (AMD EPYC).", "Together these used 2.9 vCPU-hours."]}}